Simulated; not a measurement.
{"formula": "MgSe2", "space_group": "Pnnm", "property": "band gap", "method": {"name": "HSE06, without phonons or spin–orbit coupling, but for the values that name the coupling", "program": "dft", "known_error": "In our tests on 150 semiconductors to which it gave 1 to 4 eV, HSE06 missed the measured gap by 0.3 eV on average, and was up to about 1 eV too narrow in ionic ones."}, "notes": ["HSE06's band edges were sought on its k-mesh, at points where the ground state's bands lie at or near their edges, and where its own levels pointed to a narrower gap. So a place that symmetry doesn't fix is usually taken from those bands, and is only rough.", "Coordinates of k are in the reciprocal axes of the conventional cell."], "caution": "The crystal's structure or ground state is in some doubt; see the notes after the results.", "structure": {"cell": {"a": 5.25, "b": 6.49, "c": 4.089}, "sites": [["Mg", "2a", 0, 0, 0], ["Se", "4g", 0.1816, 0.3906, 0]], "relaxed_in": "r²SCAN", "starting_structure": "a calculated one from the Alexandria database"}, "values": {"band_gap_eV": 2.01, "gap_type": "indirect", "valence_top_at": "zone-boundary point k = (0, 0.5, 0)", "conduction_bottom_at": "near k = (0.37, 0, 0)", "least_direct_gap_eV": 2.18, "least_direct_gap_at": "near k = (0, 0.4, 0)", "band_gap_with_spin_orbit_eV": 2.01}, "ground_state": {"method": "r²SCAN", "program": "dft", "energy_above_hull_meV_per_atom": 40, "band_gap_eV": 1.49, "magnetic_order": "none"}, "notes_on_the_results": {"notes": ["Spin–orbit coupling doesn't change the gap in r²SCAN on this structure, and so is taken not to change HSE06's.", "The remaining notes are on the crystal's structure and ground state.", "The crystal lies 40 meV per atom above another structure of this formula, one from the Materials Project in space group Pa-3."]}, "run_times": {"this_property": ["HSE06 single point with band energies (6 atoms, 128 k-points, bands at 8 k-points): 21 s on 16 vCPUs (AMD EPYC).", "r²SCAN+SOC single point with band energies (6 atoms, 72 k-points, with a search for the band edges over many further k-points): 6 s on 16 vCPUs (AMD EPYC).", "Together these used 7.2 vCPU-minutes.", "Of these, the runs added for a study of the band edges with spin–orbit coupling (methods run: r²SCAN+SOC) used 96 vCPU-seconds.", "A calculation may also rest on runs that weren't added for it."]}}